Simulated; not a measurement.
{"material": "amorphous Hf₇₇Si₂₃ oxynitride with 29% N", "nominal_atomic_percent": {"Hf": 28.03, "N": 18.44, "O": 45.15, "Si": 8.37}, "how_its_cells_were_made": "The learned potential PET-MAD-S 1.6 cooled 6 melts of about 98 atoms (starting temperature 4400 to 4500 K) at 97 to 99 K/ps, with its pressure corrected to DFT's, to 45% of their starting temperature, and then to 300 K in a few ps. VASP, in r²SCAN+rVV10 without spin, then relaxed each glass's atoms and volume at 0 K. Springs kept the hot anions from pairing. So fast a quench leaves more disorder than a real glass has, and the composition may really crystallise or unmix.", "cell": "Number 2 of 6. One cell's values scatter about the glass's.", "atoms_in_the_cell": {"Hf": 27, "N": 18, "O": 43, "Si": 8}, "structure": {"method": "A learned potential's quench, last relaxed in r²SCAN+rVV10 by our DFT code.", "cubic_cell_side_angstrom": 10.542, "positions_angstrom": {"Hf": [[9.3, 10.11, 5.22], [4.31, 1.69, 8.31], [7.09, 0.59, 8.48], [2.65, 4.25, 6.22], [6.86, 8.22, 6.24], [4.09, 7.04, 8.08], [4.44, 4.45, 9.94], [3.86, 7.4, 4.43], [2.04, 2.11, 0.96], [5.45, 3.84, 5.1], [8.83, 0.61, 0.71], [6.44, 9.0, 2.96], [5.99, 8.48, 10.16], [0.7, 7.76, 3.09], [9.82, 2.97, 5.74], [6.0, 5.6, 1.76], [6.28, 2.25, 2.3], [3.37, 6.86, 0.86], [9.9, 2.99, 2.65], [2.06, 9.54, 9.69], [2.73, 4.63, 3.1], [0.76, 7.5, 6.31], [8.81, 6.22, 4.48], [9.24, 8.85, 8.96], [3.84, 1.15, 4.39], [3.52, 10.04, 1.95], [7.6, 3.55, 10.12]], "N": [[5.94, 1.85, 4.39], [2.24, 0.77, 3.01], [2.14, 0.75, 8.27], [7.76, 9.74, 9.99], [5.95, 3.66, 0.68], [10.41, 9.58, 3.53], [3.85, 4.86, 1.51], [8.05, 5.06, 8.7], [10.15, 1.58, 4.19], [5.31, 6.47, 10.49], [2.7, 5.89, 9.76], [0.08, 1.17, 1.62], [3.9, 5.39, 4.89], [2.0, 6.09, 7.18], [7.19, 9.87, 4.8], [9.22, 7.19, 10.21], [9.53, 6.82, 2.56], [2.09, 3.61, 8.1]], "O": [[6.08, 7.95, 8.19], [8.31, 2.6, 1.42], [0.33, 9.76, 6.6], [9.87, 7.15, 7.85], [2.76, 0.22, 5.75], [4.67, 5.18, 7.98], [2.05, 8.18, 4.84], [3.57, 2.61, 10.02], [4.86, 7.25, 2.64], [0.3, 6.43, 4.68], [5.28, 9.41, 1.24], [6.11, 2.6, 8.78], [7.98, 5.26, 1.03], [7.04, 7.36, 4.06], [4.53, 1.35, 2.14], [8.12, 9.6, 7.35], [3.78, 8.38, 9.76], [8.41, 1.72, 9.6], [8.25, 1.37, 6.05], [5.27, 0.09, 9.15], [2.37, 6.61, 2.78], [1.2, 3.67, 2.13], [1.1, 3.7, 5.2], [9.3, 4.89, 6.36], [0.16, 5.06, 9.23], [7.22, 7.7, 1.4], [9.0, 4.13, 3.99], [2.82, 0.37, 0.27], [4.14, 2.72, 6.45], [4.53, 9.61, 3.76], [5.82, 0.63, 6.77], [9.13, 8.04, 5.53], [0.08, 9.84, 9.9], [0.77, 2.34, 10.01], [2.28, 8.77, 7.67], [3.57, 3.07, 4.04], [6.96, 3.73, 6.4], [7.24, 6.24, 6.23], [7.35, 0.34, 2.11], [2.09, 8.6, 1.28], [6.24, 4.21, 3.29], [10.47, 2.13, 7.42], [4.78, 7.85, 6.13]], "Si": [[1.68, 5.18, 8.63], [0.55, 0.53, 3.15], [7.8, 4.94, 7.05], [1.18, 2.22, 8.45], [6.78, 0.86, 5.45], [1.88, 10.23, 6.95], [8.61, 6.78, 1.18], [9.43, 6.03, 9.01]]}}, "density": {"method": "The volume that VASP's r²SCAN+rVV10 gave after the learned potential's quench.", "known_error": "It was 4% from the measured density (root mean square) in 45 oxide glasses and dense films.", "g_per_cm3": 8.48}, "thermal_conductivity": {"method": "Calculated by the harmonic theory of Allen and Feldman, in r²SCAN+rVV10 without spin, by our plane-wave PAW DFT code. That relaxed the cell's atoms again at its volume, to 0.003 eV/Å, and found its force constants by perturbation theory, at 500 eV and Γ. They were interpolated to 4×4×4 wavevectors, with the long-ranged forces of the Born charges. A mode's diffusivity sums its couplings to the others by the heat flux, and we gave that sum's delta function a Gaussian's standard deviation of 1.3 meV, which is four spacings of the lower half of the modes. The modes have Bose–Einstein statistics, and the structure is frozen at every temperature. Anharmonicity, the long free paths of sound waves, any electrons' heat and a film's interfaces are left out.", "known_error": "It usually reads low, and it failed its check on films. For about 55 bulk oxide glasses at room temperature, it gave a median 0.8 of the measured value, and 0.65 to 1.1 for eight in ten. About a quarter of those were measured as diffusivities, which we multiplied by our own heat capacities. For 19 oxide and nitride films the median was 0.8 too, but that range was 0.5 to 1.6, and it predicted the changes between one laboratory's films no better than assuming none. In–Zn and In–Ga–Zn oxides read 0.45 to 0.75, and no oxide of Hf or Zr could be checked. Other temperatures are nearly unchecked, and the cold values can be much lower still, as Si₃N₄'s was at 100 K.", "at_300_k_w_per_m_k": 0.764, "along_x_y_and_z_at_300_k_w_per_m_k": [0.724, 0.78, 0.789], "by_temperature_w_per_m_k": {"100 K": 0.365, "150 K": 0.508, "200 K": 0.62, "250 K": 0.703, "300 K": 0.764, "400 K": 0.842, "500 K": 0.887, "600 K": 0.914}}, "dielectric_response": {"method": "Perturbation theory in r²SCAN+rVV10 by our DFT code, on a shifted 2×2×2 mesh, with the ions' part from the harmonic modes at Γ. One soft mode can dominate that part in a cell.", "known_error": "These weren't themselves checked against measurements. In 356 oxide cells both constants were a median 2% above those of a method in VASP, whose static constant erred by about 25% against measured oxides. That one was 1.6 to 1.8 times too high for five of nine films with much La or Zr, and only 0.4 to 0.6 of the four highest measured constants, those of Nb₂O₅, SrTa₂O₆, LaLuO₃ and a bismuth borate.", "electronic_dielectric_constant": 4.78, "static_dielectric_constant": 20.1, "mean_born_charges_e": {"Hf": 4.83, "N": -2.91, "O": -2.47, "Si": 3.5}}, "run_times": ["r²SCAN+rVV10 relaxation, perturbation theory with a field and Allen–Feldman sums in our DFT code (96 atoms): 646 s on 16 vCPUs (AMD EPYC)."]}